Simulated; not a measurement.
{"formula": "Rb4Mg3H10", "space_group": "Cmce", "property": "point defect", "of": {"defect": "Li on Mg's site", "site": ["Mg", "4a", 0, 0, 0]}, "method": {"name": "HSE06 supercell at one k-point, with the atoms held where r²SCAN left them after a search in PBEsol, and corrected for its size", "program": "VASP 6.6.1, with our DFT code for the band gap and the permittivities, and pydefect 0.10.1 for the correction"}, "notes": ["This Li has no valence electron left to give once the defect's charge is −1, so at +1 the further holes are on the host's atoms. Only the nearest neighbours are listed, so longer bonds may be left out.", "The remaining notes are on the crystal's structure and ground state.", "The gap in r²SCAN is typically 20 to 30% too narrow, by our tests."], "caution": "Some of these results are doubtful; see the notes after them.", "structure": {"cell": {"a": 6.004, "b": 14.091, "c": 13.393}, "sites": [["Rb", "8f", 0, 0.04, 0.3611], ["Rb", "8f", 0, 0.243, 0.1042], ["Mg", "4a", 0, 0, 0], ["Mg", "8f", 0, 0.1239, 0.844], ["H", "8e", 0.25, 0.3856, 0.25], ["H", "8f", 0, 0.0252, 0.1447], ["H", "8f", 0, 0.2426, 0.3554], ["H", "16g", 0.2135, 0.0988, 0.9616]], "relaxed_in": "r²SCAN", "starting_structure": "a calculated one from the Materials Project"}, "values": {"host_band_gap_eV": 4.46, "stable_charges": [1, -1], "transition_levels": [{"charges": "+1/-1", "above_valence_band_eV": 2.16, "below_conduction_band_eV": 2.31}]}, "ground_state": {"method": "r²SCAN", "program": "our DFT code", "energy_above_hull_meV_per_atom": 0, "magnetic_order": "none"}, "notes_on_the_results": {"notes": ["Charges from +1 to −1 were calculated, in a supercell of 102 atoms whose images lie 11.4 Å apart. There, at one mean-value k-point, away from Γ, VASP relaxed 13 defect structures with PBEsol, and then, with r²SCAN, the best at each charge that the defect held. A relaxation stops, often at its first step in the second functional, once it is predicted to gain under 4 meV more in the first or 8 meV in the second, and that gain is counted. One that runs out of steps may have up to 50 meV left. The size correction (after Kumagai and Oba) uses a static permittivity of 6.8 to 10.8 by axis. Of two sites it is on the one that is lowest at a charge of −1, by 0.09 eV in PBEsol. Its other charges were started only there, and on another site its levels may differ.", "VASP then ran HSE06 on four of the defect's structures and on the perfect cell, with the atoms held. Those are the states that were stable in r²SCAN or might become so, and the hybrid hasn't tested any other charge. The valence-band top is the perfect cell's highest level, moved by r²SCAN's step from its k-point to the true top, and the gap of 4.5 eV is HSE06's by our DFT code.", "As the Fermi level rises through the gap, the defect's charge goes from +1 to −1. (+1/−1) lies 2.16 eV above the valence-band top and 2.31 eV below the conduction-band bottom. It takes more than one electron at once (negative U), and there the charge 0 lies 0.98 eV higher.", "Counting from the valence-band top, the study from r²SCAN's energies, in the same gap, has (+1/−1) at 2.09 eV.", "At a charge of −1, it has 6 H at 2.03 Å, where Mg had 6 H at 1.96 Å. At a charge of +1, it has 4 H at 1.77 to 1.84 Å, where Mg had 6 H at 1.96 Å (of which 2 H are now 2.54 to 3.13 Å away), and one H atom has moved 3.3 Å off its site, and two H have formed a bond of 0.75 Å.", "HSE06 often makes so wide a gap too narrow, by a few tenths of an eV or, in the widest, by over 2 eV, so levels may lie further from one edge or both than is given, and one just inside the true gap may be missed."], "on_the_method": {"known_error": "Only two deep acceptors' levels were checked, which were 0.06 and 0.13 eV deeper than measured."}}, "run_times": {"this_property": ["Our DFT code, r²SCAN single point (34 atoms, 16 k-points): 17 s on 4 vCPUs (Intel Xeon).", "Our DFT code, HSE06 single point with band energies (34 atoms, 12 k-points, bands at 4 k-points): 3.0 min on 16 vCPUs (Intel Xeon).", "Our DFT code, r²SCAN single point with band energies (34 atoms, 40 k-points, bands at 4 k-points): 16 s on 16 vCPUs (Intel Xeon).", "Our DFT code, r²SCAN DFPT Γ-point phonons, permittivity and Born charges with their ground state (34 atoms, 16 k-points, further k-points of its own for the field's response): 1.7 min on 16 vCPUs (Intel Xeon).", "pydefect, finite-size charge corrections, 29 runs: 2 to 5 s each on 4 vCPUs, summing to 91 s.", "Its runs, timed or not, include those on the perfect crystal, and the semilocal search for the defect's structures."]}}